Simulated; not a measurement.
{"formula": "TlSnSe3", "space_group": "P-1", "property": "relaxed structure and formation energy", "method": {"name": "r²SCAN+rVV10", "program": "our DFT code"}, "notes": ["The values with spin–orbit coupling rest on a further run, with no atom moved. All the others leave it out. In our tests on six compounds, our DFT code and VASP differed by 0.01 eV per atom on average in the coupling's effect on the formation energy.", "The hull is built from a list of measured and predicted phases of these elements, in the same method. Most of those were relaxed by a learned potential and then loosely by DFT, which in a few left the potential's cell as it was.", "Without spin–orbit coupling, which lowers free atoms of Tl, Pb, Bi and Po, the cohesive energy is too high.", "A label such as Se1 counts that element's sites, in the structure's order.", "The formation energy is relative to hcp Tl, grey Sn and trigonal Se.", "Our list of phases has no other structure of this formula, so none was compared.", "Without spin–orbit coupling, a narrow gap in r²SCAN+rVV10 of a compound of Sb, Te, Hg or Tl can be too wide as well as too narrow."], "caution": "Some of these results are doubtful; see the notes after them.", "structure": {"cell": {"a": 6.889, "b": 6.429, "c": 8.446, "alpha": 115.3, "beta": 95.05, "gamma": 114.34}, "sites": [["Tl", "2i", 0.1051, 0.1601, 0.3522], ["Sn", "2i", 0.3066, 0.6132, 0.0822], ["Se", "2i", 0.0369, 0.4681, 0.7767], ["Se", "2i", 0.3361, 0.212, 0.0405], ["Se", "2i", 0.4181, -0.056, 0.6043]], "relaxed_in": "r²SCAN+rVV10", "before_relaxation": {"source": "a calculated one, made by putting other elements into a structure from the Materials Project or the Crystallography Open Database and relaxing it with the learned potential PET-OMat", "space_group": "P-1", "cell": {"a": 7.134, "b": 7.299, "c": 7.858, "alpha": 112.45, "beta": 100.26, "gamma": 110.95}, "sites": [["Tl", "2i", 0.0779, 0.1289, 0.3271], ["Sn", "2i", 0.2907, 0.5802, 0.0795], ["Se", "2i", 0.0157, 0.4923, 0.7578], ["Se", "2i", 0.3705, 0.2593, 0.0632], ["Se", "2i", 0.4292, 0.019, 0.6321]]}}, "values": {"formation_energy_eV_per_atom": -0.393, "energy_above_hull_meV_per_atom": 30, "cohesive_energy_eV_per_atom": 3.18, "band_gap_eV": 0.78, "gap_is_direct": false, "least_direct_gap_eV": 1.15, "density_g_per_cm3": 6.37, "volume_Å3_per_atom": 29.19, "magnetic_order": "none", "formation_energy_with_spin_orbit_eV_per_atom": -0.36, "band_gap_with_spin_orbit_eV": 0.76, "least_direct_gap_with_spin_orbit_eV": 1.13, "dimensions_of_bonding": 3, "is_polar": false, "nearest_neighbours_Å": {"Se–Se": 2.38, "Sn–Se": 2.55, "Tl–Se": 3.26}, "neighbours": {"Tl": "7 Se at 3.26 to 3.63 Å [2 more Se at 3.91 to 3.96 Å]", "Sn": "5 Se at 2.55 to 2.75 Å", "Se1": "2 Sn at 2.58 and 2.70 Å (90° apart) and 3 Tl (1 at 3.35, 1 at 3.44 and 1 at 3.46 Å)", "Se2": "2 Sn at 2.55 and 2.75 Å (87° apart) and 2 Tl at 3.26 and 3.38 Å", "Se3": "1 Se at 2.38 Å, 1 Sn at 2.63 Å (Se–Se–Sn 99°) and 2 Tl at 3.47 and 3.63 Å"}, "shortest_distances_of_other_pairs_Å": {"Sn–Sn": 3.64, "Tl–Tl": 3.89}, "lowest_mixture_of_other_formulas": [{"formula": "Tl2SnSe3", "space_group": "Pnma", "share_of_atoms": 0.6, "formation_energy_eV_per_atom": -0.482, "structure_is_from": "the Materials Project"}, {"formula": "SnSe2", "space_group": "P-3m1", "share_of_atoms": 0.3, "formation_energy_eV_per_atom": -0.443, "structure_is_from": "the Materials Project"}, {"formula": "Se", "share_of_atoms": 0.1}], "energy_above_that_mixture_meV_per_atom": 30}, "notes_on_the_results": {"notes": ["DFT reaches this structure both by itself and after a learned potential has taken the relaxation's first steps. No distortion of lower symmetry was looked for, except any that an order of spins or orbitals brings, so the crystal may be unstable against one.", "The crystal's relaxation moved far from the starting structure.", "Through its 7 Se, Tl shares edges with 3 Tl and 4 Sn, and corners with 4 Tl and 4 Sn. Through its 5 Se, Sn shares edges with 4 Tl and 2 Sn, and corners with 4 Tl.", "No moments survive from a start with parallel spins.", "The band gap is indirect, from a point near k = (0.25, −0.6, 0.09) to a point near k = (0.02, 0.37, −0.38). The least direct gap lies at a point near k = (−0.45, 0.2, 0.28). Here k is in the reciprocal axes of the conventional cell."], "on_the_method": {"known_error": "On compounds with a large volume per atom in our tests, it missed measured formation enthalpies by 0.06 eV per atom and volumes by 1.7% on average. Its competing phases and elements may have used any of our builds. Put on one zero, their energies agreed within 0.13 meV per atom in nine of ten, but about one magnetic run in fifty ended in another state."}}, "run_times": {"relaxation_and_ground_state": ["The learned potential PET-MAD, first guess at the structure, which DFT may not use (10 atoms): 11 s on 4 vCPUs (AMD EPYC).", "Our DFT code, r²SCAN+rVV10 single point, 2 runs (10 atoms, 36 k-points, spin-polarised): 8 to 10 s each on 16 vCPUs (Intel Xeon).", "Our DFT code, r²SCAN+rVV10 single point (10 atoms, 48 k-points): 25 s on 4 vCPUs (Intel Xeon).", "Our DFT code, r²SCAN+rVV10 relaxation, 5 runs (10 atoms): from 17 s (3×3×3 k-mesh, 10 steps) to 55 s (80 k-points, 9 steps) on 16 vCPUs (Intel Xeon), summing to 2.4 min.", "Our DFT code, r²SCAN+rVV10 single point with band energies, 3 runs (10 atoms, 80 k-points): from 7 s (bands at 45 k-points) to 37 s (bands at 276 k-points) on 16 vCPUs, summing to 63 s.", "Our DFT code, r²SCAN+rVV10+SOC single point with band energies (10 atoms, 48 k-points, bands at 15 k-points): 31 s on 16 vCPUs (Intel Xeon).", "Together these used 71 vCPU-minutes."]}}